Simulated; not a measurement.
{"title": "Selective deposition: H₂ [hydrogen] on what Mo(CO)₆ [hexacarbonylmolybdenum] leaves on amorphous Ta₂O₅ with 4.7 OH per nm²", "notation": "A star marks what is bound to the surface. CO is carbonyl. Where an atom is called the face's, it may be the fragment's.", "series": [{"series": "Selective deposition: H₂ [hydrogen] on what Mo(CO)₆ [hexacarbonylmolybdenum] leaves on each surface", "what_changes": "the surface"}, {"series": "Selective deposition: H₂ [hydrogen] on what each precursor leaves on amorphous Ta₂O₅ with 4.7 OH per nm²", "what_changes": "the precursor"}, {"series": "Selective deposition: each co-reactant on what Mo(CO)₆ [hexacarbonylmolybdenum] leaves on amorphous Ta₂O₅ with 4.7 OH per nm²", "what_changes": "the co-reactant"}], "method": {"slab": "The slab was cut from a glass that the learned potential PET-MAD-S 1.6 quenched from the melt, and that r²SCAN+rVV10 relaxed to zero stress. Its lower part is held, and carries three split water molecules. That potential placed the water, and annealed the slab, and r²SCAN+rVV10 then chose among several forms. It carries the product of the fastest first reaction that was found, Mo(CO)₆ → Mo(CO)₅* + CO. For this record DFT relaxed all but the 49 held atoms of the slab's 113 (MoTa₂₄C₅H₁₂O₇₁), in a periodic cell of 11.13 by 11.42 Å at 92° (1.27 nm²) that is 30 Å high.", "dft": "Plane-wave PAW DFT, with a cutoff of 540 eV (around which the plane waves fade out), the Γ point alone, Gaussian smearing of 0.01 eV and a dipole correction. Each gas is one molecule in a box, at the same cutoff. Structures were converged on r²SCAN+rVV10's own forces, to 0.03 eV/Å unless a doubt says otherwise, by our optimiser, in which a learned potential only chooses the next point. Each energy is then a single point with a search for lower electronic states, magnetic ones included. The values in HSE06-D3(BJ), optB88-vdW, rev-vdW-DF2 and ωB97M-V are such single points on r²SCAN+rVV10's structures, and not those methods' own minima or saddles.", "search_for_poses": "The bound state is the lowest unreacted one that the searches for reactions met, so only places near the reacting sites were tried.", "search_for_reactions": "The sorts of reaction were chosen by rule, from the molecule's groups and the face's sites. Each was searched with the potential PET-MAD (PET-MAD-S 1.6, learned from r²SCAN without spin), with D3(BJ) added, from many docked starts at a few sites of each kind, by climbing from half-made bonds and by driving them. A second search with a learned potential proposed further paths. DFT followed the likeliest paths of the likeliest sorts, going by their tops and by how firmly their products are held. A product is its own path's, and a lower one may lie at another site. A saddle has a negative curvature in DFT, and was followed down on both sides. No barrier was searched for between the gas, the bound state and a path's own start. A lower path, or another reaction altogether, may exist.", "warnings": "The optimiser's points go through the program's interface for dynamics, which can warn of a trajectory's energy whenever the search jumps to an unrelated structure. A real change of electronic state at a given structure shows against its single point, and is then listed as a doubt.", "states": "All of these are r²SCAN+rVV10's, unless a key names another method. An atom's number is its place in the cell, and a bonded neighbour is any atom within about 1.3 times the sum of the covalent radii, which at a saddle can be a mere contact. Energies count from the surface before the step, with any arriving gas far away. An imaginary wavenumber is from DFT's curvature along a direction that the optimiser's model gave, so its size is a lower limit. A slab's gap and edges are those of the whole thin slab at its k-points, surface states and underside included, so they aren't the material's own. Where a molecule has no bound empty level, its LUMO is a state of its box. The dipole is the whole cell's, and is positive where its positive end is on top. Lists of vibrations hold the other atoms still, and so can give a smaller imaginary one. Positions are those of the molecule and the atoms that hold it, with the vacuum along +z."}, "known_errors": ["This method's transition states missed our check against measurements: r²SCAN+rVV10 put 18 of 19, mostly of small molecules on silicon and metals, lower against the gas than experiments do, and was off by 0.38 eV on average (76% of their mean size, or 3.7 decades in a rate at 250 °C), and rev-vdW-DF2 by 0.30 eV (59%). A second check judged r²SCAN+rVV10's mean errors by pass marks that we fixed beforehand. Its measurements are mostly of small molecules, and its desorptions mostly of weakly bound ones, near 200 K. The 55 free-energy barriers to desorption from metals were 22% off, mostly too high, which passes, but is no better than guessing one value for all (rev-vdW-DF2 was 30% off, mostly too low, and misses). Without Au and Ag r²SCAN+rVV10's error is 32%, which would miss. The 31 on bare oxides and graphite were 18% off, which passes (rev-vdW-DF2 was 29% off, and misses). The 20 prefactors of desorption were 1.5 decades off, mostly too high, which only just passes, but is no better than guessing one value for all. The 16 free-energy barriers to a first reaction on metals were 26% off, mostly too low, which misses (rev-vdW-DF2 was 26% off, mostly too low, and misses). The 14 free-energy barriers to a layer's decomposition on metals were 51% off, mostly too high, which misses, and is no better than guessing one value for all (rev-vdW-DF2 was 50% off, and misses). The worst was four times too high, in a perfect layer that left its fragments no free site, and 3 more layers gave no value. The 10 chances that a precursor reacts at a collision were 4.2 decades off, too high in 8, which misses, and is no better than guessing one value for all (rev-vdW-DF2 was 4.0 decades off, too high in 8, and misses). About half of those references are our estimates from the dose that saturates a face, whereas the calculation is for its best site. The 12 chances that H₂ or CH₄ reacts at a collision with a metal were 1.6 decades off, too high in 12, which passes (rev-vdW-DF2 was 1.0 decades off, too high in 10, and passes). The 43 full layers' densities were 27% off, which misses. On metals the outcome was right for 42 of 43 molecules that react on heating, and 18 of 27 that leave whole, which misses. Another 5 of its slowest cases hadn't ended. No rate was checked for a precursor of Mo, Ru or Hf, on a native oxide, or for any precursor on a layer.", "In r²SCAN+rVV10, 39 bound states moved by 0.02 eV on average (1% of the binding), and by 0.2 eV at most. The tops of 34 fastest reactions moved by 0.11 eV (11% of the barrier): four were lower by 0.1 to 0.5 eV, and three were higher, the worst by 0.8 and 1.2 eV. Once a slower reaction's top fell by 0.5 eV, which made it the fastest. Both searches share their potentials and their rules for sites, so they can miss the same path.", "Outside the rates, energies are electronic ones, extrapolated to no smearing, with no zero-point, thermal or entropy terms and no spin–orbit coupling. They hold for this slab and coverage, and the slab's size wasn't varied for this case.", "The face is one ideal slab, without steps, defects or impurities other than any that its description names, and it carries one such molecule in each cell.", "These are calculated steps on ideal slabs, and no forecast of whether or where a film grows, even where the methods agree. A rule that we built on such steps called 22 of 50 published cases of selective deposition rightly (44%), where always saying “no selectivity” gets 25.", "The Ta₂O₅ slab isn't in its lowest form. The values here count from the slab as it was prepared, unless they say otherwise."], "doubts": ["This is one patch of 1.3 nm² of one glass, whose sites differ from each other and from other patches'.", "Some of these results are doubtful; see the notes after them."], "binding": {"value": {"quantity": "adsorption energy, which is negative where it binds. With its sign turned it's the barrier to desorption, if none lies in the way of adsorption", "eV": {"r²SCAN+rVV10": -0.12, "HSE06-D3(BJ)": -0.14, "optB88-vdW": -0.16, "rev-vdW-DF2": -0.1, "ωB97M-V": -0.18}, "agreement": "The slab's 5 methods with dispersion agree on the sign, and span 0.08 eV, or 67% of r²SCAN+rVV10's value."}, "held_by": "no bond or hydrogen bond, going by distances", "shortest_distances_Å": {"its H to the face's H": 2.21}, "states": {"the surface alone": {"bonded_neighbours_Å": {"H102": "O84 0.96"}, "bader_charges_e": {"H102": 0.6}, "gap_eV": {"r²SCAN+rVV10": 2.22, "HSE06-D3(BJ)": 2.9}, "band_edges_from_the_vacuum_eV": {"r²SCAN+rVV10": {"highest_filled": -5.73, "lowest_empty": -3.5}, "HSE06-D3(BJ)": {"highest_filled": -6.08, "lowest_empty": -3.18}}, "dipole_e_Å": -0.07}, "the free molecule": {"bonded_neighbours_Å": {"H114": "H115 0.74", "H115": "H114 0.74"}, "bader_charges_e": {"H114": 0.0, "H115": 0.0}, "homo_lumo_gap_eV": {"r²SCAN+rVV10": 10.91, "HSE06-D3(BJ)": 11.49}}, "the bound molecule": {"bonded_neighbours_Å": {"H102": "O84 0.96", "H114": "H115 0.75", "H115": "H114 0.75"}, "bader_charges_e": {"H102": 0.6, "H114": 0.02, "H115": -0.02, "sum over the atoms from the gas": 0.0}, "gap_eV": {"r²SCAN+rVV10": 2.26, "HSE06-D3(BJ)": 2.96}, "dipole_e_Å": 0.01}}, "vibrations": {"method": "r²SCAN+rVV10, harmonic, with imaginary wavenumbers written as negative", "moving_atoms": "H2", "zero_point_energy_less_the_reactants_eV": 0.06, "wavenumbers_per_cm": [4361, 397, 220, 193, 96, 64]}, "positions_Å": "O84 5.51 9.66 16.04; H102 6.11 9.07 16.51; H114 5.79 7.63 18.15; H115 6.45 7.75 18.48"}, "reactions": [{"sort": "displacement of the whole fragment from the face", "equation": "Mo(CO)₅* + H₂ → Mo(CO)₅(H₂), which leaves the face", "reacting_bonds": {"where_the_path's_search_began": "at the grafted Mo", "bonds_to_form": ["Mo103–H115"], "bonds_to_break": ["Mo103–O97"], "pairs_that_the_search_drew_together": ["Mo103–H114"], "bonds_free_to_break_or_stay": ["H114–H115"]}, "outcome": "One saddle was found on the path.", "values": [{"quantity": "barrier, from the bound molecule to the highest saddle", "eV": {"r²SCAN+rVV10": 0.78, "HSE06-D3(BJ)": 0.77, "optB88-vdW": 0.75, "rev-vdW-DF2": 0.71, "ωB97M-V": 0.72}, "agreement": "The slab's 5 methods with dispersion span 0.07 eV, or 9% of r²SCAN+rVV10's value."}, {"quantity": "energy of the highest saddle, from the reactants apart", "eV": {"r²SCAN+rVV10": 0.66, "HSE06-D3(BJ)": 0.62, "optB88-vdW": 0.59, "rev-vdW-DF2": 0.61, "ωB97M-V": 0.55}, "agreement": "The slab's 5 methods with dispersion agree on the sign, and span 0.11 eV, or 17% of r²SCAN+rVV10's value."}, {"quantity": "reaction energy with all the products on the surface, from the reactants apart", "eV": {"r²SCAN+rVV10": 0.27, "HSE06-D3(BJ)": 0.25, "optB88-vdW": 0.25, "rev-vdW-DF2": 0.24, "ωB97M-V": 0.07}, "agreement": "The slab's 5 methods with dispersion agree on the sign, and span 0.20 eV, or 74% of r²SCAN+rVV10's value."}, {"quantity": "reaction energy with the by-product in the gas, from the reactants apart", "eV": {"r²SCAN+rVV10": 1.06, "HSE06-D3(BJ)": 1.16, "optB88-vdW": 1.07, "rev-vdW-DF2": 0.81, "ωB97M-V": 0.85}, "agreement": "The slab's 5 methods with dispersion agree on the sign, and span 0.35 eV, or 33% of r²SCAN+rVV10's value."}, {"quantity": "desorption energy of the by-product, which includes the surface's relaxation afterwards, with no barrier searched for", "eV": {"r²SCAN+rVV10": 0.79, "HSE06-D3(BJ)": 0.91, "optB88-vdW": 0.82, "rev-vdW-DF2": 0.57, "ωB97M-V": 0.78}, "agreement": "The slab's 5 methods with dispersion agree on the sign, and span 0.34 eV, or 43% of r²SCAN+rVV10's value."}], "notes": ["HSE06-D3(BJ)'s values are less sure, since the program warned of the path's end and the leaving gas (dispersion reference change)."], "states": [{"state": "the path's start", "is": "a minimum", "energy_eV": 0.01, "lengths_Å": {"Mo103–H115": 5.05, "Mo103–O97": 2.26, "Mo103–H114": 4.9, "H114–H115": 0.74}}, {"state": "the saddle", "is": "a saddle", "energy_eV": 0.66, "lengths_Å": {"Mo103–H115": 2.51, "Mo103–O97": 2.98, "Mo103–H114": 2.64, "H114–H115": 0.75}, "angles_deg": {"O97–Mo103–H115": 64, "H114–H115–Mo103": 91}, "imaginary_wavenumber_per_cm": 140, "bonded_neighbours_Å": {"O97": "H98 0.97, Ta76 2.03", "Mo103": "C110 1.93, C112 2.02, C106 2.03, C108 2.06, C104 2.07", "H114": "H115 0.75", "H115": "H114 0.75"}, "bader_charges_e": {"O97": -1.25, "Mo103": 1.44, "H114": 0.05, "H115": -0.04}, "gap_eV": {"r²SCAN+rVV10": 2.63, "HSE06-D3(BJ)": 3.33}, "dipole_e_Å": -0.02}, {"state": "the path's end", "is": "a minimum", "energy_eV": 0.27, "lengths_Å": {"Mo103–H115": 1.97, "Mo103–O97": 3.72, "Mo103–H114": 1.99, "H114–H115": 0.8}, "bonded_neighbours_Å": {"O97": "H98 0.96, Ta76 2.00", "Mo103": "H115 1.97, H114 1.99, C110 1.98, C112 2.01, C106 2.04, C108 2.06, C104 2.06", "H114": "H115 0.80, Mo103 1.99", "H115": "H114 0.80, Mo103 1.97"}, "bader_charges_e": {"O97": -1.23, "Mo103": 1.4, "H114": 0.05, "H115": -0.05}, "gap_eV": {"r²SCAN+rVV10": 3.06, "HSE06-D3(BJ)": 3.75}, "dipole_e_Å": 0.1}, {"state": "the surface after the step", "is": "a minimum", "bonded_neighbours_Å": {"O97": "H98 0.96, Ta76 1.96"}, "bader_charges_e": {"O97": -1.22}, "gap_eV": {"r²SCAN+rVV10": 3.76, "HSE06-D3(BJ)": 4.87}, "band_edges_from_the_vacuum_eV": {"r²SCAN+rVV10": {"highest_filled": -6.71, "lowest_empty": -2.94}, "HSE06-D3(BJ)": {"highest_filled": -7.48, "lowest_empty": -2.61}}, "dipole_e_Å": 0.32}, {"state": "the leaving gas", "is": "a molecule of MoC₅H₂O₅", "lengths_Å": {"Mo103–H115": 1.95, "Mo103–H114": 1.95, "H114–H115": 0.8}, "bonded_neighbours_Å": {"Mo103": "H114 1.95, H115 1.95, C110 1.99, C104 2.05, C112 2.05, C108 2.05, C106 2.05", "H114": "H115 0.80, Mo103 1.95", "H115": "H114 0.80, Mo103 1.95"}, "bader_charges_e": {"Mo103": 1.36, "H114": -0.02, "H115": -0.02}, "homo_lumo_gap_eV": {"r²SCAN+rVV10": 3.44, "HSE06-D3(BJ)": 4.19}}], "vibrations_at_its_top": {"method": "r²SCAN+rVV10, harmonic, with imaginary wavenumbers written as negative", "moving_atoms": "C5H3MoO6", "zero_point_energy_less_the_reactants_eV": 0.03, "wavenumbers_per_cm": [4254, 3763, 2126, 2050, 1996, 1973, 1958, 748, 646, 617, 613, 567, 559, 544, 535, 504, 492, 479, 444, 443, 419, 389, 382, 375, 359, 344, 341, 245, 219, 209, 187, 142, 135, 110, 95, 94, 77, 70, 63, 54, 44, 28, 24, 21, -192]}, "positions_Å": {"the saddle": "Ta60 3.44 0.38 14.14; Ta76 1.74 5.84 13.98; O97 2.46 5.12 15.74; H98 3.25 4.58 15.63; Mo103 2.10 3.65 18.31; C104 1.97 5.04 19.83; O105 1.92 5.73 20.74; C106 0.25 2.95 18.78; O107 -0.73 2.47 19.13; C108 4.09 4.15 18.07; O109 5.22 4.33 18.08; C110 2.75 2.38 19.61; O111 3.15 1.61 20.37; C112 2.25 2.14 16.97; O113 2.34 1.18 16.34; H114 0.68 5.51 17.08; H115 0.31 5.31 17.71", "the surface after the step": "Ta76 1.74 5.85 14.02; O97 2.49 5.17 15.70; H98 3.10 4.44 15.81"}}, {"sort": "displacement of the fragment's CO", "equation": "Mo(CO)₅* + H₂ → Mo(CO)₄(H₂)* + CO", "reacting_bonds": {"where_the_path's_search_began": "at the grafted Mo", "bonds_to_form": ["Mo103–H115"], "bonds_to_break": ["Mo103–C108"], "pairs_that_the_search_drew_together": ["Mo103–H114"], "bonds_free_to_break_or_stay": ["H114–H115"]}, "outcome": "One saddle was found on the path.", "doubts": ["Some of these results are doubtful; see the notes after them."], "reference": "Its energies count from another form of the surface, 0.05 eV below the prepared one in r²SCAN+rVV10, unlike the binding's. A barrier from the bound molecule, and the rates, take each state from its own form of the surface, and the plain difference of the two states' energies is 0.05 eV smaller.", "values": [{"quantity": "barrier, from the bound molecule to the highest saddle", "eV": {"r²SCAN+rVV10": 1.07, "HSE06-D3(BJ)": 1.0, "optB88-vdW": 1.07, "rev-vdW-DF2": 1.08, "ωB97M-V": 0.87}, "agreement": "The slab's 5 methods with dispersion span 0.21 eV, or 20% of r²SCAN+rVV10's value."}, {"quantity": "energy of the highest saddle, from the reactants apart", "eV": {"r²SCAN+rVV10": 0.95, "HSE06-D3(BJ)": 0.86, "optB88-vdW": 0.91, "rev-vdW-DF2": 0.98, "ωB97M-V": 0.69}, "agreement": "The slab's 5 methods with dispersion agree on the sign, and span 0.29 eV, or 31% of r²SCAN+rVV10's value."}, {"quantity": "reaction energy with all the products on the surface, from the reactants apart", "eV": {"r²SCAN+rVV10": 0.66, "HSE06-D3(BJ)": 0.56, "optB88-vdW": 0.65, "rev-vdW-DF2": 0.69, "ωB97M-V": 0.4}, "agreement": "The slab's 5 methods with dispersion agree on the sign, and span 0.29 eV, or 44% of r²SCAN+rVV10's value."}, {"quantity": "reaction energy with the by-product in the gas, from the reactants apart", "eV": {"r²SCAN+rVV10": 0.89, "HSE06-D3(BJ)": 0.81, "optB88-vdW": 0.91, "rev-vdW-DF2": 0.88, "ωB97M-V": 0.63}, "agreement": "The slab's 5 methods with dispersion agree on the sign, and span 0.28 eV, or 31% of r²SCAN+rVV10's value."}, {"quantity": "desorption energy of the by-product, which includes the surface's relaxation afterwards, with no barrier searched for", "eV": {"r²SCAN+rVV10": 0.23, "HSE06-D3(BJ)": 0.25, "optB88-vdW": 0.26, "rev-vdW-DF2": 0.19, "ωB97M-V": 0.23}, "agreement": "The slab's 5 methods with dispersion agree on the sign, and span 0.07 eV, or 30% of r²SCAN+rVV10's value."}], "notes": ["HSE06-D3(BJ)'s values are less sure, since the program warned of the path's end (dispersion reference change)."], "states": [{"state": "the saddle", "is": "a saddle", "energy_eV": 0.95, "lengths_Å": {"Mo103–H115": 3.05, "Mo103–C108": 3.68, "Mo103–H114": 2.99, "H114–H115": 0.75}, "angles_deg": {"C108–Mo103–H115": 55, "H114–H115–Mo103": 79}, "imaginary_wavenumber_per_cm": 54, "bonded_neighbours_Å": {"Mo103": "C106 1.85, C110 1.97, C112 2.01, C104 2.06, O97 2.16", "C108": "O109 1.13", "H114": "H115 0.75", "H115": "H114 0.75"}, "bader_charges_e": {"Mo103": 1.53, "C108": 1.21, "H114": -0.02, "H115": 0.03}, "gap_eV": {"r²SCAN+rVV10": 2.48, "HSE06-D3(BJ)": 3.22}, "dipole_e_Å": 0.1}, {"state": "the path's end", "is": "a minimum", "energy_eV": 0.66, "lengths_Å": {"Mo103–H115": 2.07, "Mo103–C108": 4.71, "Mo103–H114": 2.09, "H114–H115": 0.78}, "bonded_neighbours_Å": {"Mo103": "C106 1.90, C110 1.97, C112 2.00, C104 2.07, H115 2.07, H114 2.09, O97 2.20", "C108": "O109 1.13", "H114": "H115 0.78, Mo103 2.09", "H115": "H114 0.78, Mo103 2.07"}, "bader_charges_e": {"Mo103": 1.51, "C108": 1.22, "H114": 0.0, "H115": 0.01}, "gap_eV": {"r²SCAN+rVV10": 2.48, "HSE06-D3(BJ)": 3.21}, "dipole_e_Å": 0.13}, {"state": "the surface after the step", "is": "a minimum", "lengths_Å": {"Mo103–H115": 2.08, "Mo103–H114": 2.08, "H114–H115": 0.78}, "bonded_neighbours_Å": {"Mo103": "C106 1.90, C110 1.97, C112 2.01, C104 2.06, H115 2.08, H114 2.08, O97 2.20", "H114": "H115 0.78, Mo103 2.08", "H115": "H114 0.78, Mo103 2.08"}, "bader_charges_e": {"Mo103": 1.5, "H114": -0.01, "H115": 0.01}, "gap_eV": {"r²SCAN+rVV10": 2.51, "HSE06-D3(BJ)": 3.23}, "band_edges_from_the_vacuum_eV": {"r²SCAN+rVV10": {"highest_filled": -5.7, "lowest_empty": -3.19}, "HSE06-D3(BJ)": {"highest_filled": -6.09, "lowest_empty": -2.86}}, "dipole_e_Å": 0.15}], "notes_on_the_results": {"doubts": ["At the saddle none of the step's own bonds is clearly forming or breaking: each is either well beyond a bond's length or little changed by the unstable mode, in which H114 moves most. So it's either a very loose saddle or that of another motion on the way, such as a group's turning. Values that rest on it are this path's, and a better path may lie lower."]}}], "rates": {"about": "Rates are by transition-state theory, from each named method's energies on r²SCAN+rVV10's structures, with a value for each temperature. The spread is the range of the methods' logarithms. rev-vdW-DF2 and optB88-vdW are close kin, so their agreement shows little. Gases are ideal, with their translation, rigid rotation, symmetry number and spin. Calculated vibrations are r²SCAN+rVV10's harmonic ones, of the whole molecule and of the surface's light atoms that it engages. A small imaginary one counts as real, and any under 50 cm⁻¹ is raised to that. Every site is taken to cover 0.2 nm², to match the calculated one, to ignore its neighbours and to trap each molecule that strikes it while it's empty. Desorption follows from that by detailed balance. “At once” marks a constant over kT/h, about 10¹³ s⁻¹, where this theory fails and no spread is given. A reaction's rate is how fast an unreacted site is converted for good, if that were its only reaction. A product can fall back until its by-product leaves, or until a further step uses it up, which is assumed to take a second. Only the time that a site spends unreacted is counted, so a rate can exceed that step's. The rate includes the wait for a molecule, so it can't exceed the collisions, and methods that all reach that limit may still differ on the barrier. Tunnelling, other conformers and a weakly bound molecule's free gliding are left out, so the spread isn't the whole error. These are single steps on an ideal face, and not rates of growth.", "celsius": [150, 250, 350, 450], "gas_pressure_Pa": 10, "log10_collisions_with_a_site_per_second": [5.3, 5.2, 5.2, 5.1], "the_whole_molecule": {"vibrations": "calculated", "entropy_of_adsorption_J_per_mol_K_at_250_C_and_1_bar": -70, "desorption": {"log10_prefactor_per_second_at_250_C": 12.7, "arrhenius_activation_energy_eV_at_250_C": {"r²SCAN+rVV10": 0.03, "rev-vdW-DF2": 0.01, "optB88-vdW": 0.07, "HSE06-D3(BJ)": 0.05, "ωB97M-V": 0.09}, "log10_rate_constant_per_second": {"r²SCAN+rVV10": [12.3, 12.4, 12.4, 12.4], "rev-vdW-DF2": [12.5, 12.6, 12.6, 12.6], "optB88-vdW": [11.8, 12.0, 12.1, 12.1], "HSE06-D3(BJ)": [12.0, 12.2, 12.2, 12.3], "ωB97M-V": [11.6, 11.8, 12.0, 12.0], "spread": [0.9, 0.8, 0.6, 0.6]}}, "log10_share_of_sites_taken_if_it_did_not_react": {"r²SCAN+rVV10": [-7.1, -7.2, -7.3, -7.3], "rev-vdW-DF2": [-7.3, -7.4, -7.4, -7.4], "optB88-vdW": [-6.5, -6.8, -6.9, -7.0], "HSE06-D3(BJ)": [-6.8, -7.0, -7.1, -7.1], "ωB97M-V": [-6.4, -6.6, -6.8, -6.9], "spread": [0.9, 0.8, 0.6, 0.5]}}, "reactions": [{"equation": "Mo(CO)₅* + H₂ → Mo(CO)₅(H₂), which leaves the face", "vibrations": "calculated", "over_its_transition_state_from_the_bound_molecule": {"log10_prefactor_per_second_at_250_C": 12.8, "arrhenius_activation_energy_eV_at_250_C": {"r²SCAN+rVV10": 0.78, "rev-vdW-DF2": 0.71, "optB88-vdW": 0.75, "HSE06-D3(BJ)": 0.76, "ωB97M-V": 0.72}, "log10_rate_constant_per_second": {"r²SCAN+rVV10": [3.5, 5.3, 6.5, 7.3], "rev-vdW-DF2": [4.3, 5.9, 7.0, 7.8], "optB88-vdW": [3.8, 5.5, 6.7, 7.5], "HSE06-D3(BJ)": [3.7, 5.4, 6.6, 7.5], "ωB97M-V": [4.2, 5.8, 6.9, 7.7], "spread": [0.8, 0.6, 0.5, 0.5]}}, "log10_reverse_rate_constant_per_second": {"r²SCAN+rVV10": [8.8, 9.7, 10.2, 10.7], "rev-vdW-DF2": [9.1, 9.9, 10.4, 10.9], "optB88-vdW": [9.4, 10.2, 10.7, 11.1], "HSE06-D3(BJ)": [9.1, 9.9, 10.5, 10.9], "ωB97M-V": [7.9, 8.9, 9.6, 10.1], "spread": [1.5, 1.3, 1.1, 1.0]}, "desorption_of_its_by_product": {"log10_prefactor_per_second_at_250_C": 18.2, "arrhenius_activation_energy_eV_at_250_C": {"r²SCAN+rVV10": 0.68, "optB88-vdW": 0.7, "HSE06-D3(BJ)": 0.79, "ωB97M-V": 0.67}, "log10_rate_constant_per_second": {"r²SCAN+rVV10": [10.1, 11.6, 12.7, "at once"], "rev-vdW-DF2": [12.7, "at once", "at once", "at once"], "optB88-vdW": [9.8, 11.4, 12.5, "at once"], "HSE06-D3(BJ)": [8.7, 10.5, 11.7, 12.6], "ωB97M-V": [10.2, 11.7, 12.8, "at once"], "spread": [4.0, null, null, null]}}, "log10_chance_that_a_colliding_molecule_reacts_before_it_leaves": {"r²SCAN+rVV10": [-8.9, -7.2, -6.0, -5.1], "rev-vdW-DF2": [-8.2, -6.7, -5.6, -4.7], "optB88-vdW": [-8.1, -6.5, -5.4, -4.6], "HSE06-D3(BJ)": [-8.9, -6.8, -5.7, -4.8], "ωB97M-V": [-7.4, -6.0, -5.0, -4.3], "spread": [1.5, 1.2, 1.0, 0.8]}, "log10_rate_per_site_per_second_if_it_were_the_only_reaction": {"r²SCAN+rVV10": [-3.6, -1.9, -0.8, 0.0], "rev-vdW-DF2": [-3.0, -1.4, -0.4, 0.4], "optB88-vdW": [-2.9, -1.3, -0.2, 0.5], "HSE06-D3(BJ)": [-3.6, -1.6, -0.5, 0.3], "ωB97M-V": [-2.2, -0.8, 0.2, 0.9], "spread": [1.4, 1.1, 1.0, 0.9]}}, {"equation": "Mo(CO)₅* + H₂ → Mo(CO)₄(H₂)* + CO", "vibrations": "calculated", "over_its_transition_state_from_the_bound_molecule": {"log10_prefactor_per_second_at_250_C": 13.5, "log10_rate_constant_per_second": {"r²SCAN+rVV10": [0.8, 3.2, 4.9, 6.1], "rev-vdW-DF2": [0.7, 3.1, 4.8, 6.0], "optB88-vdW": [0.8, 3.2, 4.9, 6.1], "HSE06-D3(BJ)": [1.6, 3.9, 5.4, 6.6], "ωB97M-V": [3.2, 5.2, 6.5, 7.5], "spread": [2.5, 2.1, 1.7, 1.5]}}, "log10_rate_per_site_per_second_if_it_were_the_only_reaction": {"r²SCAN+rVV10": [-6.3, -4.0, -2.4, -1.2], "rev-vdW-DF2": [-6.6, -4.2, -2.6, -1.4], "optB88-vdW": [-5.8, -3.6, -2.1, -1.0], "HSE06-D3(BJ)": [-5.2, -3.1, -1.6, -0.6], "ωB97M-V": [-3.2, -1.5, -0.3, 0.6], "spread": [3.4, 2.7, 2.3, 2.0]}}]}, "notes_on_the_results": {"doubts": ["The fragment is taken as given. By r²SCAN+rVV10 at 250 °C and 10 Pa it forms at 10^-5.0 s⁻¹ for each site.", "D3's coefficients for Mo switch near these structures, by a step of about 0.08 eV for each such atom, so HSE06-D3(BJ)'s values are less sure."]}, "run_times": ["r²SCAN+rVV10 relaxation, with the learned potential PET-MAD choosing the steps, 13 runs (102 to 115 atoms): 60 to 731 s each on 16 vCPUs (AMD EPYC, Intel Xeon).", "r²SCAN+rVV10 single point, with a search for lower electronic states, 19 runs (102 to 115 atoms): 109 to 384 s each on 16 vCPUs (AMD EPYC, Intel Xeon).", "r²SCAN+rVV10 relaxation of a molecule in the DFT code, with the learned potential PET-MAD choosing the steps, 3 runs (2 to 13 atoms): 13 to 104 s each on 8 vCPUs (AMD EPYC, Intel Xeon).", "r²SCAN+rVV10 single point of a molecule in the DFT code, with a search for lower electronic states, 3 runs (2 to 13 atoms): 18 to 60 s each on 8 vCPUs (AMD EPYC, Intel Xeon).", "search for the step's paths with the learned potential PET-MAD and D3(BJ) (115 atoms): 3,649 s on 16 vCPUs (Intel Xeon).", "first guesses at the step's saddles with the learned potential PET-MAD and D3(BJ), 2 runs (115 atoms): 372 to 502 s each on 16 vCPUs (AMD EPYC, Intel Xeon).", "searches for saddles and their ends with a learned potential, and not DFT, 6 runs (115 atoms): 35 to 381 s each on one shared H100.", "turning groups about their bonds, with no energies, 2 runs: 2 s each on 4 vCPUs (AMD EPYC, Intel Xeon).", "checks of the proposed structures with the learned potential PET-MAD and D3(BJ), 2 runs (115 atoms): 232 to 307 s each on 8 vCPUs (AMD EPYC).", "search for the step's paths with the learned potential PET-MAD and D3(BJ) (115 atoms): 4,582 s on 32 vCPUs (AMD EPYC).", "r²SCAN+rVV10 search for saddles and their ends in the DFT code, with the learned potential PET-MAD choosing the steps, 2 runs (115 atoms): 1,174 to 2,451 s each on 32 vCPUs (AMD EPYC, Intel Xeon).", "anneals by molecular dynamics, and relaxations with a learned potential, and not DFT, 2 runs (102 to 113 atoms): 18 to 47 s each on one shared H100.", "rev-vdW-DF2 single point of a molecule in the DFT code, with a search for lower electronic states, 3 runs (2 to 13 atoms): 10 to 43 s each on 8 vCPUs (AMD EPYC, Intel Xeon).", "optB88-vdW single point of a molecule in the DFT code, with a search for lower electronic states, 3 runs (2 to 13 atoms): 10 to 46 s each on 8 vCPUs (AMD EPYC, Intel Xeon).", "HSE06-D3(BJ) single point of a molecule in the DFT code, with a search for lower electronic states, 2 runs (2 atoms): 9 to 48 s each on 8 vCPUs (AMD EPYC, Intel Xeon).", "ωB97M-V single point of a molecule in the DFT code, with a search for lower electronic states, 2 runs (2 atoms): 25 to 102 s each on 8 vCPUs (AMD EPYC, Intel Xeon).", "rev-vdW-DF2 single point, with a search for lower electronic states, 2 runs (113 atoms): 63 to 70 s each on 16 vCPUs (AMD EPYC).", "optB88-vdW single point, with a search for lower electronic states, 2 runs (113 atoms): 64 to 131 s each on 16 vCPUs (AMD EPYC, Intel Xeon).", "HSE06-D3(BJ) single point, with a search for lower electronic states (113 atoms): 32 s on one H100.", "ωB97M-V single point, with a search for lower electronic states (113 atoms): 55 s on one H100.", "rev-vdW-DF2 single points on 4 structures in the DFT code, with a search for lower electronic states, 2 runs (115 atoms): 220 to 1,009 s each on 16 vCPUs (AMD EPYC, Intel Xeon).", "optB88-vdW single points on 4 structures in the DFT code, with a search for lower electronic states, 2 runs (115 atoms): 184 to 220 s each on 16 vCPUs (AMD EPYC).", "HSE06-D3(BJ) single points on 4 structures in the DFT code, with a search for lower electronic states (115 atoms): 87 s on one H100.", "ωB97M-V single points on 4 structures in the DFT code, with a search for lower electronic states (115 atoms): 209 s on one H100.", "HSE06-D3(BJ) single point of a molecule in the DFT code, with a search for lower electronic states (13 atoms): 27 s on 16 vCPUs (AMD EPYC).", "ωB97M-V single point of a molecule in the DFT code, with a search for lower electronic states (13 atoms): 149 s on 16 vCPUs (Intel Xeon).", "HSE06-D3(BJ) single point, with a search for lower electronic states (113 atoms): 1,258 s on 16 vCPUs (Intel Xeon).", "ωB97M-V single point, with a search for lower electronic states (113 atoms): 1,920 s on 16 vCPUs (AMD EPYC).", "HSE06-D3(BJ) single points on 4 structures in the DFT code, with a search for lower electronic states (115 atoms): 3,108 s on 16 vCPUs (Intel Xeon).", "ωB97M-V single points on 4 structures in the DFT code, with a search for lower electronic states (115 atoms): 6,300 s on 16 vCPUs (AMD EPYC).", "r²SCAN+rVV10 force constants by finite differences in the DFT code, 12 runs (102 to 115 atoms): 454 to 2,605 s each on 16 vCPUs (AMD EPYC, Intel Xeon).", "r²SCAN+rVV10 force constants by finite differences in the DFT code, 3 runs (2 to 13 atoms): 25 to 1,346 s each on 8 vCPUs (AMD EPYC, Intel Xeon)."]}